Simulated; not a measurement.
{"formula": "Sr3CaTe4", "space_group": "Cmmm", "property": "spin–orbit splittings at the band edges", "method": {"name": "r²SCAN with spin–orbit coupling", "program": "dft", "known_error": "In our tests on 11 semiconductors with no atom heavier than tellurium, r²SCAN's split-off energies were typically 5% under the measured ones (in Carrier and Wei, arXiv:cond-mat/0403409), while its gaps are usually too narrow, and its spin splittings have had only one test against measurement (Sakano et al., arXiv:1205.3005)."}, "notes": ["The bands, and so the gap, were made self-consistent with spin–orbit coupling, with no atom moved.", "The crystal has an inversion, which with time reversal keeps every level twofold, so no band's spins are split.", "Coordinates of k are in the reciprocal axes of the conventional cell.", "The remaining notes are on the crystal's structure and ground state.", "The gap in r²SCAN+rVV10 is typically 20 to 30% too narrow, by our tests.", "With spin–orbit coupling a gap in r²SCAN+rVV10 is usually too narrow, so it needn't be nearer the real one than the gap without."], "values": {"r²SCAN_gap_without_the_coupling_eV": 2.06, "r²SCAN_gap_with_the_coupling_eV": 1.79, "valence_top_at": "Γ", "conduction_bottom_at": "zone-boundary point k = (0, 1, 0.5)", "valence_spin_splitting_meV": 0, "valence_spin_splitting_coefficient_α_eV_Å": 0, "conduction_spin_splitting_meV": 0, "conduction_spin_splitting_coefficient_α_eV_Å": 0}, "structure": {"cell": {"a": 9.32, "b": 13.178, "c": 4.659}, "sites": [["Sr", "2a", 0, 0, 0], ["Sr", "4f", 0.25, 0.25, 0.5], ["Ca", "2b", 0.5, 0, 0], ["Te", "4h", 0.2584, 0, 0.5], ["Te", "4i", 0, 0.2543, 0]], "relaxed_in": "r²SCAN+rVV10", "starting_structure": "a calculated one from the Alexandria database"}, "ground_state": {"method": "r²SCAN+rVV10", "program": "dft", "energy_above_hull_meV_per_atom": 8, "magnetic_order": "none"}, "notes_on_the_results": {"notes": ["Without the coupling, the valence edge at Γ has three levels within 4.4 meV. With it, the second pair of levels there lies 3.0 meV lower than the first, and the third 857 meV lower. The closest fit to one threefold level has a split-off energy of 855 meV. That doesn't count as a value, since without the coupling another level lies 832 meV lower, and the coupling here may be strong enough to mingle the two.", "Without the coupling, the conduction edge isn't a threefold level that lies clear of the other bands, so it gets no split-off energy."]}, "run_times": {"this_property": ["r²SCAN single point, 2 runs (8 atoms): 9 s (32 k-points) and 17 s (128 k-points) on 4 vCPUs (AMD EPYC).", "r²SCAN single point with band energies, 2 runs (8 atoms, 32 k-points): 12 s (bands at 22 k-points) and 26 s (bands at 79 k-points) on 4 vCPUs (AMD EPYC).", "r²SCAN+SOC single point with band energies (8 atoms, 32 k-points, with a search for the band edges over many further k-points): 16 s on 16 vCPUs (AMD EPYC).", "Together these used 8.5 vCPU-minutes."]}}